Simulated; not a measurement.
{"formula": "SrPaF6", "space_group": "Fm-3m", "property": "electric field gradients and quadrupole couplings", "method": {"name": "r²SCAN", "program": "dft", "known_error": "In our tests on 74 crystals, none a known magnet or with a U, 83 quadrupole couplings lay typically 10% from the measured ones, but small ones can be far off, and in four salts with nearly degenerate d orbitals Fe's Mössbauer splittings were mostly 1.6 to 3 times too large."}, "notes": ["The gradients are for atoms at rest. Vzz is the tensor's principal value of largest size.", "Spin–orbit coupling is left out, which can move the gradients at and beside Pa. In our tests it moved some heavy elements' by next to nothing, and Bi's in Bi₂Se₃ by over half.", "The gradients are those of the magnetic state, whose order, uneven filling of the orbitals or slight distortion can give a site a gradient or an asymmetry that the structure's symmetry forbids. Where it makes a site's atoms differ, the largest is given.", "The remaining notes are on the crystal's structure and ground state.", "Few compounds of Pa have been made, so a missing competing phase is likelier than usual.", "A partly filled 5f shell has several states in r²SCAN, and a calculation can end in one that is up to 0.1 eV per atom above the lowest, with another gap and another ranking of the magnetic orders.", "r²SCAN puts the filled 5f levels of protactinium too high and the empty ones too low, so the real gap may be much wider than r²SCAN's, as it was by 1.5 to 2 eV in our tests of three dioxides.", "With spin–orbit coupling a gap in r²SCAN is usually too narrow, so it needn't be nearer the real one than the gap without.", "r²SCAN can choose the wrong magnetic order, or give one to a crystal that really has none."], "caution": "The crystal's structure or ground state is in some doubt; see the notes after the results.", "structure": {"cell": {"a": 9.239}, "sites": [["Sr", "4a", 0, 0, 0], ["Pa", "4b", 0.5, 0.5, 0.5], ["F", "24e", 0.2616, 0, 0]], "relaxed_in": "r²SCAN", "starting_structure": "a calculated one from the Alexandria database"}, "values": {"sites": {"Sr": {"Vzz_1e21_V_per_m2": 0.0}, "Pa": {"Vzz_1e21_V_per_m2": 0.0}, "F": {"Vzz_1e21_V_per_m2": 2.61, "asymmetry": 0.0, "Vzz_axis": "along ⟨100⟩ (along its bonds to Pa and Sr)"}}}, "ground_state": {"method": "r²SCAN", "program": "dft", "energy_above_hull_meV_per_atom": 73, "magnetic_order": "ferromagnetic", "kind_of_order_is_decided_in_this_method": false}, "notes_on_the_results": {"notes": ["Among the atoms of F, Vzz lies along 3 different directions.", "By Löwdin's projections, F's p orbital along the axis of Vzz holds 1.82 electrons, and the two across it 1.87 each on average. These counts move charge from anions to cations, so they compare only between sites with like neighbours, and to about 0.03 electron. In our tests an imbalance of under 0.2 electron followed the gradient poorly.", "The remaining notes are on the crystal's structure and ground state.", "The ground state's moments on protactinium are the spins alone, without the orbital moments that spin–orbit coupling brings. The real moments on protactinium, and their order, may be quite different, or they may vanish.", "The magnetic order is undecided, since the lowest states are too close to rank with confidence."]}, "run_times": {"this_property": ["r²SCAN single point with electric field gradients (8 atoms, 6×6×6 k-mesh, spin-polarised): 22 s on 4 vCPUs (Intel Xeon).", "r²SCAN single point (8 atoms, 6×6×6 k-mesh, spin-polarised): 20 s on 4 vCPUs (Intel Xeon).", "Together these used 2.8 vCPU-minutes."]}}